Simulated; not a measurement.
{"formula": "Ba3Pt2Ag2Zn4", "space_group": "P-3m1", "property": "Bader charges", "method": {"name": "r²SCAN, with Bader's analysis of the density", "program": "our DFT code", "known_error": "In our tests on over 100 crystals, our DFT code's and VASP's mean charges of an element differed by 0.01 e in the median, and by about 0.3 e at most, in perchlorates, where our DFT code's match a calculation with all the electrons."}, "notes": ["A Bader charge is not an oxidation state: in a salt it's usually smaller, and in an alloy it also counts how the atoms share the space.", "Our own script averages the atoms' charges, and gives any maximum of the density on a bond between two like atoms of a non-metal or metalloid to those atoms.", "Electrons between the atoms, as in an electride, count as an atom's unless the density has a maximum there.", "The values leave out spin–orbit coupling."], "structure": {"cell": {"a": 4.487, "c": 16.477}, "sites": [["Ba", "1a", 0, 0, 0], ["Ba", "2c", 0, 0, 0.2731], ["Pt", "2d", "1/3", "2/3", 0.137], ["Ag", "2d", "1/3", "2/3", 0.5847], ["Zn", "2d", "1/3", "2/3", 0.4259], ["Zn", "2d", "1/3", "2/3", 0.8627]], "relaxed_in": "r²SCAN", "starting_structure": "a calculated one from the Alexandria database"}, "values": {"mean_charges_e": {"Ba": 1.26, "Pt": -1.37, "Ag": -0.63, "Zn": 0.05}, "mean_basin_volumes_Å3": {"Ba": 27.7, "Pt": 32.6, "Ag": 28.7, "Zn": 20.4}}, "ground_state": {"method": "r²SCAN", "program": "our DFT code", "energy_above_hull_meV_per_atom": 107, "magnetic_order": "none"}, "run_times": {"this_property": ["Our DFT code, r²SCAN single point with Bader charges (11 atoms, 363 k-points): 41 s on 4 vCPUs (Intel Xeon)."]}}